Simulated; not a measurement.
{"reaction": "Ir(thd)(C2H4)2 + H2 → IrH(C2H4)2 + Hthd", "what": "Exchange of thd in bis(ethylene)(2,2,6,6-tetramethyl-3,5-heptanedionato)iridium with H2, in the gas", "ligands": {"thd": "2,2,6,6-tetramethyl-3,5-heptanedionato", "C2H4": "ethylene"}, "about": "Each species is calculated as one uncharged molecule in vacuum, in its lowest form found, whatever its form in a real solid, liquid or vapour. Molecules are chosen to fill series, and some have never been made.", "series": ["Exchange of X in Ir(C2H4)2X with H2, in the gas"], "method": {"program": "The DFT code, in Gaussian basis sets, with all electrons and scalar relativity (X2C).", "structures": "Shapes, conformers and spins were searched with the learned potential OrbMol-v2. The lowest few of each spin were then relaxed in PBE0-D3(BJ), which also gave the harmonic vibrations. That used x2c-TZVPPall on C and H, and the energies' basis on other atoms.", "energies": "Single points on those structures, each with a search for lower electronic states, in x2c-TZVPPall (quadruple zeta from K on) with added diffuse functions, and with no counterpoise correction. Open shells are unrestricted, and so is a singlet where that lowers it. Each species has the spin that is lowest in ωB97M-V, which is the main method. ωB97M(2) is a double hybrid. Its second-order term can fail badly for a partly filled d shell, above all in the first row.", "thermal_terms": "An ideal gas at 1 bar, of rigid rotors with PBE0-D3(BJ)'s unscaled harmonic vibrations. The entropy of modes under about 100 cm⁻¹ is damped by Grimme's formula. Only one conformer counts, so entropies and free energies of floppy molecules are rough. All the methods share these terms, and the spin–orbit shift.", "charges_and_bond_orders": "Intrinsic charges and spin populations come from the DFT code's own form of intrinsic atomic orbitals, and bond orders are Wiberg–Mayer indices in similar orbitals.", "spin_orbit_coupling": "Its shift is that of self-consistent two-component PBE0, in a triple-zeta basis with spin–orbit core potentials on heavy atoms. A light degenerate radical has its first-order lowering instead, and a free F, Cl or Br atom has its hydride's shift plus that lowering (an atom's from the DFT code's built-in PBE atom)."}, "check_against_measurements": "This reaction counts as unchecked, as the check had too few cases like it. On 30 measured exchange enthalpies (nearly all the mean, per ligand, of replacing all of a centre's halides, methyls or hydrides with HF or water), ωB97M-V is off by a mean of 5 kJ/mol (11%), and passes the marks that were set beforehand.", "check_of_the_search": "Of 139 random reactions that were searched again, with 2.5 times the effort and other random starts, 0 of 263 species and 2 of 32 saddles came out over 4 kJ/mol lower. The largest fall in a barrier was 41 kJ/mol (13%). The reaction enthalpies moved by a mean of 0.1 kJ/mol (0.04%). That leaves out 1 whose repeat hadn't ended.", "products_less_reactants": {"enthalpy_at_298_K_kJ_per_mol": {"ωB97M-V": 139.4, "PBE0-D3(BJ)": 125.8, "r²SCAN-D4": 138.2, "ωB97M(2)": 158.6}, "agreement": "The 4 values agree on its sign. They span 33 kJ/mol, or 24% of ωB97M-V's.", "its_parts_kJ_per_mol": {"ωB97M-V electronic energy": 130.5, "spin–orbit shift": 0.6, "PBE0-D3(BJ) zero-point energy": 13.2, "heating to 298 K": -4.9}, "PBE0-D3(BJ)_entropy_at_298_K_J_per_mol_K": 100, "ωB97M-V_Gibbs_energy_at_1_bar_kJ_per_mol": {"298 K": 110, "500 K": 88, "700 K": 68}, "D3(BJ)_dispersion's_part_of_PBE0's_value_kJ_per_mol": 23.3}, "barrier": {"path": "One step, in the reactant's spin, in which one molecule of the co-reactant binds to the centre, and passes a hydrogen to the leaving ligand's donor atom. No other mechanism was searched, and one may be faster. Oxidative addition followed by reductive elimination, a common path on a centre with d electrons to spare, wasn't searched.", "search": "It's the lowest found in 48 tries with the learned potential OrbMol-v2, refined in PBE0-D3(BJ). Only the potential's own saddle, which lies close by, was followed downhill to both sides.", "check_against_measurements": "This kind of step is unchecked, as the check had no such case. A check on 9 measured activation energies (of β-hydride elimination from alkyls of B, Al and Ga, and of the decay of SiH4, Si2H6 and GeH4) missed its marks, as only 5 gave a saddle in PBE0. With ωB97M-V added for such saddles, 9 of the same cases give one, and ωB97M-V is off by a mean of 10 kJ/mol (6.3%), and most on Si2H6, whose saddle lies under its products. Its changes between like molecules are 83% off, and too few are clear for a verdict.", "notes": ["In enthalpy the saddle lies below the separate products, so parting those takes more than this barrier."], "from_the_separate_reactants_to_the_saddle_without_tunnelling": {"enthalpy_at_298_K_kJ_per_mol": {"ωB97M-V": 125.2, "PBE0-D3(BJ)": 110.3, "r²SCAN-D4": 114.2, "ωB97M(2)": 129.4}, "agreement": "The 4 values agree on its sign. They span 19 kJ/mol, or 15% of ωB97M-V's.", "its_parts_kJ_per_mol": {"ωB97M-V electronic energy": 120.5, "spin–orbit shift": 0.3, "PBE0-D3(BJ) zero-point energy": 10.7, "heating to 298 K": -6.2}, "PBE0-D3(BJ)_entropy_at_298_K_J_per_mol_K": -97, "ωB97M-V_Gibbs_energy_at_1_bar_kJ_per_mol": {"298 K": 154, "500 K": 176, "700 K": 199}, "D3(BJ)_dispersion's_part_of_PBE0's_value_kJ_per_mol": -5.6}, "saddle_in_PBE0-D3(BJ)": {"imaginary_wavenumber_cm⁻¹": 423, "breaking": [{"bond": "H–H", "length_Å": 0.908, "order": 0.53}, {"bond": "Ir–O", "length_Å": 2.919, "order": 0.04}], "forming": [{"bond": "O–H", "length_Å": 1.488, "order": 0.19}, {"bond": "Ir–H", "length_Å": 1.734, "order": 0.28}], "moving_hydrogen's_intrinsic_charge_e": 0.16, "centre's_intrinsic_charge_e": 0.69, "atoms_Å": "Ir 0.000 0.000 0.000; C -0.208 -4.456 -2.327; C -1.667 -3.997 -2.408; C -2.143 -4.107 -3.851; C -2.534 -4.890 -1.520; C -1.700 -2.572 -1.835; O -1.385 -2.492 -0.625; C -2.069 -1.496 -2.668; C -1.863 -0.134 -2.499; C -2.441 0.860 -3.514; C -3.321 0.219 -4.578; C -3.275 1.879 -2.733; C -1.272 1.573 -4.198; O -1.169 0.449 -1.602; H 0.435 -3.833 -2.953; H -0.124 -5.488 -2.676; H 0.155 -4.402 -1.301; H -1.533 -3.507 -4.528; H -3.186 -3.803 -3.961; H -2.070 -5.148 -4.174; H -2.208 -4.833 -0.483; H -2.465 -5.927 -1.855; H -3.583 -4.589 -1.567; H -2.530 -1.773 -3.600; H -4.157 -0.328 -4.138; H -2.760 -0.464 -5.219; H -3.735 1.001 -5.219; H -2.674 2.370 -1.969; H -4.124 1.396 -2.243; H -3.664 2.639 -3.414; H -0.636 2.070 -3.466; H -1.649 2.324 -4.895; H -0.658 0.866 -4.762; C 1.303 -1.066 1.230; C 0.943 0.134 1.877; H 0.840 -2.004 1.523; H 2.294 -1.181 0.806; H 1.666 0.942 1.933; H 0.232 0.129 2.695; C 1.692 0.716 -1.071; C 0.981 1.793 -0.534; H 2.633 0.408 -0.628; H 1.567 0.448 -2.116; H 0.281 2.344 -1.153; H 1.355 2.331 0.328; H -1.284 -0.702 0.929; H -1.316 -1.269 0.221"}}, "rates": {"method": "Transition-state theory for this one path, with no tunnelling or recrossing, for a free precursor molecule in 100 Pa of the co-reactant. It's capped where the step or its reverse would outrun the collisions of hard spheres 5 Å across. Oxidative addition followed by reductive elimination, a common path on a centre with d electrons to spare, wasn't searched. It's the forward rate alone, in the high-pressure limit, so a small molecule at a reactor's pressure can be far slower, and a surface far faster. The rates aren't checked against measurements, and an error of 10 kJ/mol changes one 8-fold at 300 °C. The methods share their entropies, whose error can be tenfold too, and isn't in the spread.", "200 °C": {"log10_of_the_rate_per_s": {"ωB97M-V": -9.1, "PBE0-D3(BJ)": -7.4, "r²SCAN-D4": -7.9, "ωB97M(2)": -9.6}, "spread_across_methods_in_powers_of_ten": 2.1, "in_ωB97M-V": {"set_by": "the saddle", "ΔH_kJ_per_mol": 123, "log10_of_the_prefactor_of_exp(−ΔH/RT)_per_s": 4.4}}, "300 °C": {"log10_of_the_rate_per_s": {"ωB97M-V": -6.7, "PBE0-D3(BJ)": -5.3, "r²SCAN-D4": -5.7, "ωB97M(2)": -7.1}, "spread_across_methods_in_powers_of_ten": 1.7, "in_ωB97M-V": {"set_by": "the saddle", "ΔH_kJ_per_mol": 122, "log10_of_the_prefactor_of_exp(−ΔH/RT)_per_s": 4.4}}, "400 °C": {"log10_of_the_rate_per_s": {"ωB97M-V": -5.0, "PBE0-D3(BJ)": -3.9, "r²SCAN-D4": -4.2, "ωB97M(2)": -5.4}, "spread_across_methods_in_powers_of_ten": 1.5, "in_ωB97M-V": {"set_by": "the saddle", "ΔH_kJ_per_mol": 121, "log10_of_the_prefactor_of_exp(−ΔH/RT)_per_s": 4.4}}}, "species": [{"species": "Ir(thd)(C2H4)2", "name": "bis(ethylene)(2,2,6,6-tetramethyl-3,5-heptanedionato)iridium", "formula": "C15H27IrO2", "spin": "singlet", "spins_tried": ["singlet", "triplet"], "starts_relaxed": {"by the learned potential": 62, "by DFT, until clearly higher": 4}, "in_PBE0-D3(BJ)": {"bonds_to_the_centre": [{"ligand": "thd", "count": 1, "binds": "by 2 of its 2 possible donor atoms", "distances_Å": {"Ir–O": [2.026, 2.027]}, "sum_of_those_bonds'_orders": 0.75, "ligand's_intrinsic_charge_e": -0.45}, {"ligand": "C2H4", "count": 2, "binds": "by 2 of its 2 possible donor atoms", "distances_Å": {"Ir–C": [2.089, 2.09]}, "sum_of_those_bonds'_orders": 1.25, "ligand's_intrinsic_charge_e": -0.16}], "angles_degrees": {"C2H4–Ir–C2H4": [97], "C2H4–Ir–O": [86, 177], "O–Ir–O": [91]}, "centre's_charge_e": {"intrinsic": 0.78, "Bader": 0.82}, "dipole_moment_D": 2.69, "highest_filled_level_eV": -5.7, "orbital_gap_eV": 4.3, "zero_point_energy_kJ_per_mol": 1032.3, "entropy_at_298_K_J_per_mol_K": 622, "strongest_harmonic_infrared_bands_[cm⁻¹,km/mol]": [[1454, 128], [1575, 498], [1617, 478], [3048, 142], [3124, 187]], "atoms_Å": "Ir 0.000 0.000 0.000; C -0.506 -4.325 -1.811; C -1.824 -3.577 -1.595; C -2.774 -3.896 -2.742; C -2.457 -4.028 -0.275; C -1.497 -2.092 -1.462; O -0.688 -1.836 -0.515; C -2.063 -1.149 -2.321; C -1.848 0.229 -2.298; C -2.536 1.152 -3.301; C -3.455 0.425 -4.272; C -3.351 2.175 -2.504; C -1.438 1.874 -4.088; O -1.092 0.846 -1.483; H -0.031 -4.022 -2.747; H -0.696 -5.400 -1.860; H 0.188 -4.130 -0.995; H -2.358 -3.604 -3.708; H -3.742 -3.406 -2.618; H -2.951 -4.972 -2.771; H -1.789 -3.829 0.562; H -2.662 -5.100 -0.312; H -3.401 -3.508 -0.095; H -2.732 -1.522 -3.075; H -4.266 -0.093 -3.756; H -2.913 -0.300 -4.883; H -3.907 1.153 -4.949; H -2.713 2.723 -1.813; H -4.141 1.686 -1.930; H -3.818 2.886 -3.188; H -0.775 2.418 -3.417; H -1.890 2.583 -4.785; H -0.839 1.166 -4.665; C 1.565 -0.993 0.965; C 0.484 -0.838 1.852; H 1.731 -1.951 0.481; H 2.461 -0.393 1.083; H 0.539 -0.117 2.661; H -0.177 -1.678 2.046; C 1.150 1.745 -0.020; C 0.068 1.900 0.867; H 2.156 1.614 0.362; H 1.102 2.193 -1.009; H -0.805 2.467 0.556; H 0.234 1.890 1.939"}}, {"species": "H2", "name": "hydrogen", "formula": "H2", "smiles": "[H][H]", "spin": "singlet"}, {"species": "IrH(C2H4)2", "name": "bis(ethylene)hydridoiridium", "formula": "C4H9Ir", "spin": "singlet", "spins_tried": ["singlet", "triplet"], "starts_relaxed": {"by the learned potential": 38, "by DFT, until clearly higher": 3}, "in_PBE0-D3(BJ)": {"bonds_to_the_centre": [{"ligand": "H", "count": 1, "distances_Å": {"Ir–H": 1.525}, "bond_order": 0.92, "relaxed_force_constant_N_per_m": 357, "ligand's_intrinsic_charge_e": 0.02}, {"ligand": "C2H4", "count": 2, "binds": "by 2 of its 2 possible donor atoms", "distances_Å": {"Ir–C": [2.09, 2.13]}, "sum_of_those_bonds'_orders": 1.16, "ligand's_intrinsic_charge_e": -0.19}], "angles_degrees": {"C2H4–Ir–C2H4": [175], "C2H4–Ir–H": [93]}, "centre's_charge_e": {"intrinsic": 0.35, "Bader": 0.31}, "dipole_moment_D": 0.83, "highest_filled_level_eV": -5.64, "orbital_gap_eV": 4.05, "zero_point_energy_kJ_per_mol": 303.2, "entropy_at_298_K_J_per_mol_K": 354, "strongest_harmonic_infrared_bands_[cm⁻¹,km/mol]": [[432, 24], [983, 20], [1254, 62], [1532, 15], [3092, 16]], "atoms_Å": "Ir 0.000 0.000 0.000; H -0.621 1.202 -0.704; C 0.423 -1.398 -1.496; C 0.909 -0.153 -1.920; H 1.107 -2.124 -1.054; H -0.478 -1.828 -1.918; H 0.383 0.406 -2.683; H 1.962 0.092 -1.824; C 0.052 0.479 2.034; C -1.231 0.777 1.554; H 0.228 -0.456 2.566; H 0.772 1.262 2.249; H -2.056 0.091 1.718; H -1.525 1.806 1.387"}}, {"species": "Hthd", "name": "2,2,6,6-tetramethyl-3,5-heptanedione (enol)", "formula": "C11H20O2", "smiles": "CC(C)(C)C(=O)/C=C(\\O)C(C)(C)C", "spin": "singlet"}], "run_times": ["search over shapes, conformers and spins, with the learned potential OrbMol-v2, 4 runs (2 to 45 atoms): 10 to 961 s each on 4 vCPUs (AMD EPYC).", "PBE0-D3(BJ) relaxations and vibrations, in the DFT code (45 atoms): 888 s on 32 vCPUs (AMD EPYC).", "single points in four functionals, with PBE0's charges and bond orders, in the DFT code, 2 runs (45 to 47 atoms): 278 to 304 s each on 32 vCPUs (AMD EPYC).", "PBE0-D3(BJ) relaxations and vibrations, in the DFT code (2 atoms): 3 s on 4 vCPUs (AMD EPYC).", "single points in four functionals, with PBE0's charges and bond orders, in the DFT code (2 atoms): 10 s on 4 vCPUs (AMD EPYC).", "PBE0-D3(BJ) relaxations and vibrations, in the DFT code (14 atoms): 262 s on 8 vCPUs (AMD EPYC).", "single points in four functionals, with PBE0's charges and bond orders, in the DFT code (14 atoms): 244 s on 8 vCPUs (AMD EPYC).", "PBE0-D3(BJ) relaxations and vibrations, in the DFT code (33 atoms): 122 s on 16 vCPUs (AMD EPYC).", "single points in four functionals, with PBE0's charges and bond orders, in the DFT code (33 atoms): 116 s on 16 vCPUs (AMD EPYC).", "PBE0 single points without and with spin–orbit coupling, in the DFT code, 2 runs (45 to 47 atoms): 41 to 44 s each on 16 vCPUs (AMD EPYC).", "PBE0 single points without and with spin–orbit coupling, in the DFT code, 2 runs (2 to 14 atoms): 3 to 14 s each on 4 vCPUs (AMD EPYC).", "PBE0 single points without and with spin–orbit coupling, in the DFT code (33 atoms): 37 s on 8 vCPUs (AMD EPYC).", "search for the saddle point, with the learned potential OrbMol-v2 (47 atoms): 2,474 s on 4 vCPUs (AMD EPYC).", "PBE0-D3(BJ) saddle search and vibrations, in the DFT code (47 atoms): 441 s on 32 vCPUs (AMD EPYC)."]}